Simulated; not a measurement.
{"formula": "Sr6Sc2Al4O15", "space_group": "C2", "property": "point defect", "of": {"defect": "Fe on Sc's site"}, "method": {"name": "r²SCAN supercell at one k-point, searched from several starting structures in PBEsol, relaxed in VASP, given its energies by single points in our DFT code, corrected for its size, and set against HSE06's band edges", "program": "VASP 6.6.1 for the supercells' structures, with our DFT code for their energies, our DFT code for the band edges and the permittivity, and pydefect 0.10.1 for the correction", "known_error": "Twenty-nine levels of Ti to Cu, nearly all in tetrahedral semiconductors, were 0.2 eV from measured ones on average, but both in gaps of over 3.5 eV were 0.8 too high; formation energies were 0.5 eV off for Schottky and Frenkel pairs, nearly all in halides, and a like calculation of neutral oxygen vacancies was 0.8 eV off. All those tests but the oxygen vacancies' had VASP's energies for the supercells, and not our DFT code's. The cells weren't relaxed again in our DFT code, which would usually change the energies only slightly. A capture's relaxation and emission peak are more sensitive to that."}, "notes": ["Charges from +3 to −3 were calculated, in a supercell of 108 atoms whose images lie 11.7 Å apart. There, at one mean-value k-point, away from Γ, VASP relaxed 39 defect structures with PBEsol, and then, with r²SCAN, the best at each charge that the defect held. A relaxation stops, often at its first step in the second functional, once it is predicted to gain under 4 meV more in the first or 8 meV in the second, and that gain is counted. One that runs out of steps may have up to 50 meV left. The size correction (after Kumagai and Oba) uses a static permittivity of 13.2 to 18.2 by axis.", "The remaining notes are on the crystal's structure and ground state.", "The gap in r²SCAN is typically 20 to 30% too narrow, by our tests."], "caution": "Some of these results are doubtful; see the notes after them.", "values": {"host_band_gap_eV": 5.78, "stable_charges": [2, 1, 0, -1, -3], "transition_levels": [{"charges": "+2/+1", "above_valence_band_eV": 0.57, "below_conduction_band_eV": 5.2}, {"charges": "+1/0", "above_valence_band_eV": 1.23, "below_conduction_band_eV": 4.54}, {"charges": "0/-1", "above_valence_band_eV": 3.68, "below_conduction_band_eV": 2.1}, {"charges": "-1/-3", "above_valence_band_eV": 5.54, "below_conduction_band_eV": 0.23}], "formation_energy_with_fermi_level_at_valence_band_top_eV": {"+2": -1.11, "+1": -0.54, "0": 0.7, "-1": 4.37, "-2": 10.13, "-3": 15.46}, "formation_energy_with_fermi_level_in_mid_gap_eV": 0.7, "growth_for_these_energies": {"favours_the_defect": "most", "chemical_potentials_from_elements_at_0_K_eV": {"Fe": -2.35, "Sc": -7.49}, "in_equilibrium_with": ["solid Sr₃Al₄O₉ (structure by analogy)", "solid Sr₃Fe₂O₆ from the Materials Project"]}, "unpaired_electrons": {"+2": 3, "+1": 4, "0": 5, "-1": 4, "-3": 4}, "capture_of_a_carrier": {"charge_before": -1, "captures": "hole", "zero_phonon_line_eV": 3.68, "relaxation_energy_eV": 1.15, "mean_phonon_energy_meV": 65, "huang_rhys_factor": 17.8, "classical_barrier_to_nonradiative_capture_eV": 1.38, "emission_peak_if_radiative_eV": 2.52, "emission_width_at_300_K_eV": 0.7}}, "structure": {"cell": {"a": 17.215, "b": 5.626, "c": 7.559, "beta": 91.33}, "sites": [["Sr", "2a", 0, 0, 0], ["Sr", "2b", 0, 0.9401, 0.5], ["Sr", "4c", 0.1621, 0.5464, 0.9722], ["Sr", "4c", 0.1736, 0.5268, 0.4983], ["Sc", "4c", 0.1583, 0.0263, 0.2489], ["Al", "4c", 0.0153, 0.5007, 0.2283], ["Al", "4c", 0.1923, 0.0352, 0.7552], ["O", "2a", 0, 0.4846, 0], ["O", "4c", 0.0549, 0.2225, 0.2779], ["O", "4c", 0.0707, 0.6064, 0.6894], ["O", "4c", 0.0874, 0.7222, 0.2537], ["O", "4c", 0.1401, 0.03, 0.9535], ["O", "4c", 0.1616, 0.0296, 0.5303], ["O", "4c", 0.2383, 0.3012, 0.2278], ["O", "4c", 0.2472, 0.3006, 0.7664]], "relaxed_in": "r²SCAN", "starting_structure": "a guess, made by putting other elements into another crystal's structure, and relaxing or resizing it with learned potentials"}, "ground_state": {"method": "r²SCAN", "program": "our DFT code", "energy_above_hull_meV_per_atom": 0, "magnetic_order": "none"}, "notes_on_the_results": {"notes": ["Aligned by the mean electrostatic potential, HSE06's valence-band top lies 0.77 eV below r²SCAN's, and its conduction-band bottom 0.20 eV above r²SCAN's, whose gap is 4.81 eV with the supercell's settings. Unless it is said below, a deep level stays put while those edges move, so its depth changes by that edge's shift.", "The formation energies and levels are from single points in our DFT code with r²SCAN, at the same k-point, on the structures that VASP relaxed: the perfect cell's and the defect's at charges of +3, +2, +1, 0, −1, −2 and −3. The elements' energies are our DFT code's too, as the chemical potentials are. The structures, the spins, the orbitals that decide which states count and the relaxation that follows a capture are VASP's. So are r²SCAN's own gap and band edges above, and the energy by which the perfect crystal traps a carrier, which therefore compares only roughly with the energies here.", "The level (−1/−3) takes more than one electron at once (negative U), and there the charge −2 lies 0.21 eV higher.", "At a charge of −1, with four unpaired electrons and 93% of the atoms' spin on one Fe, it has 6 O at 2.05 to 2.35 Å, where Sc had 6 O at 2.07 to 2.25 Å. At a charge of 0, with five unpaired electrons and 85% of the atoms' spin on one Fe, it has 6 O at 1.99 to 2.35 Å, where Sc had 6 O at 2.07 to 2.25 Å. At a charge of +1, with four unpaired electrons and 86% of the atoms' spin on one Fe, it has 6 O at 1.87 to 2.40 Å, where Sc had 6 O at 2.07 to 2.25 Å. At a charge of −3, with four unpaired electrons and 93% of the atoms' spin on one Fe, it has 6 O at 2.08 to 2.27 Å, where Sc had 6 O at 2.07 to 2.25 Å, and one O atom has moved 1.3 Å off its site. At a charge of +2, with three unpaired electrons and 85% of the atoms' spin on one Fe, it has 6 O at 1.87 to 2.12 Å, where Sc had 6 O at 2.07 to 2.25 Å.", "At a charge of −1 the defect can capture a hole from the valence-band top, which frees 3.68 eV. The atoms then move, by 3.3 amu^½ Å in mass-weighted distance, and give 1.15 eV to phonons, so the emission peaks at 2.52 eV. Of that relaxation, 0.41 eV is the correction for the cell's size, mostly for the ions' polarisation beyond it. The motion and its forces are only those within the cell. By the forces that set off that motion, the phonons' mean energy is 65 meV, and so the Huang–Rhys factor is 18. That makes the band 0.64 eV wide at half its height in the cold, and 0.70 eV at 300 K. The two states' parabolas cross 1.4 eV up, which is the classical barrier to capture without light. Any error in HSE06's gap passes into these energies. Stiff modes rule the phonons' mean energy, so the Huang–Rhys factor is a lower bound. This isn't the light of a transition within Fe's own d or f shells, which wasn't calculated. The hole is taken from its band's edge, though by this method it first traps itself in this crystal, by 0.85 eV, which would lower the zero-phonon line by as much. In our tests in GaN, this method's emission peaks were 0.15 to 0.9 eV too low.", "Where Fe has a partly filled d or f shell, its levels are less sure, since r²SCAN misplaces such a shell. That near the conduction-band bottom, and at so high a charge, (−1/−3) may not lie in the gap at all, given the error of the correction for the cell's size.", "With the Fermi level at the valence-band top, the formation energy is 0.41 eV at a charge of +3. By these runs that charge is never stable, and in a larger cell the defect may not keep it.", "O₂ is taken as no richer than at 1000 K and 1 bar, and all else is at 0 K. With the Fermi level less than 0.55 eV above the valence-band top, or less than 1.40 eV below the conduction-band bottom, its energy is below zero, so it would form until it had pushed the Fermi level back.", "The level (+2/+1) lies inside r²SCAN's own valence band, and would leave the gap if it moved with that edge to HSE06's. By this method, the last hole at a charge of +2 is bound hardly more deeply, if at all, than one that traps itself in the perfect crystal, which gains 0.85 eV with its self-interaction avoided. So it may belong or pass to the host, and that charge may not be stable. By this method, the last electron at a charge of −3 is bound hardly more deeply, if at all, than one that traps itself in the perfect crystal, which gains perhaps 0.50 eV with its self-interaction avoided. So it may belong or pass to the host, and that charge may not be stable. Only the nearest neighbours are listed, so longer bonds may be left out. HSE06 often makes so wide a gap too narrow, by a few tenths of an eV or, in the widest, by over 2 eV, so levels may lie further from one edge or both than is given, and one just inside the true gap may be missed. The edges' error also passes into the formation energies of charged states, and of those with a shallow or localised carrier."]}, "run_times": {"this_property": ["Our DFT code, r²SCAN single point (27 atoms, 24 k-points): 25 s on 4 vCPUs (Intel Xeon).", "Our DFT code, HSE06 single point with band energies (27 atoms, 15 k-points, bands at 2 k-points): 97 s on 16 vCPUs (Intel Xeon).", "Our DFT code, r²SCAN single point with band energies (27 atoms, 50 k-points, bands at 4 k-points): 13 s on 16 vCPUs (Intel Xeon).", "Our DFT code, r²SCAN DFPT Γ-point phonons, permittivity and Born charges with their ground state (27 atoms, 24 k-points, further k-points of its own for the field's response): 82 s on 16 vCPUs (Intel Xeon).", "pydefect, finite-size charge corrections, 42 runs: 2 to 4 s each on 4 vCPUs, summing to 1.8 min.", "Our DFT code, r²SCAN single point, 8 runs (108 atoms, 1 k-point): from 55 s to 6.8 min (spin-polarised, charged cell) on 4 vCPUs (Intel Xeon), summing to 27 min.", "Its runs, timed or not, include those on the perfect crystal, and any on an element, but not those behind its hull of competing phases."]}}